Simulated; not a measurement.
{"formula": "V5Mo4Rh", "space_group": "P4/mmm", "property": "Bader charges", "method": {"name": "r²SCAN, with Bader's analysis of the density", "program": "our DFT code", "known_error": "In our tests on over 100 crystals, our DFT code's and VASP's mean charges of an element differed by 0.01 e in the median, and by about 0.3 e at most, in perchlorates, where our DFT code's match a calculation with all the electrons."}, "notes": ["Sites are numbered by element in the order of the structure's list, and are given only where an element's atoms differ by 0.05 e or more.", "A Bader charge is not an oxidation state: in a salt it's usually smaller, and in an alloy it also counts how the atoms share the space.", "Our own script averages the atoms' charges, and gives any maximum of the density on a bond between two like atoms of a non-metal or metalloid to those atoms.", "Electrons between the atoms, as in an electride, count as an atom's unless the density has a maximum there."], "structure": {"cell": {"a": 3.051, "c": 15.228}, "sites": [["V", "1a", 0, 0, 0], ["V", "2g", 0, 0, 0.2017], ["V", "2g", 0, 0, 0.3979], ["Mo", "2h", 0.5, 0.5, 0.1003], ["Mo", "2h", 0.5, 0.5, 0.3026], ["Rh", "1d", 0.5, 0.5, 0.5]], "relaxed_in": "r²SCAN", "starting_structure": "a calculated one from the Alexandria database"}, "values": {"mean_charges_e": {"V": 0.74, "Mo": -0.63, "Rh": -1.2}, "charges_of_unlike_sites_e": {"V1": 0.65, "V2": 0.67, "V3": 0.86}, "mean_basin_volumes_Å3": {"V": 10.5, "Mo": 17.6, "Rh": 18.7}}, "ground_state": {"method": "r²SCAN", "program": "our DFT code", "energy_above_hull_meV_per_atom": 40, "magnetic_order": "none"}, "run_times": {"this_property": ["Our DFT code, r²SCAN single point with Bader charges (10 atoms, 676 k-points): 34 s on 4 vCPUs (AMD EPYC)."]}}